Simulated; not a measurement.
{"formula": "Ce2VZnAs2O2", "space_group": "P-4m2", "property": "Bader charges", "method": {"name": "r²SCAN, with Bader's analysis of the density", "program": "our DFT code", "known_error": "In our tests on over 100 crystals, our DFT code's and VASP's mean charges of an element differed by 0.01 e in the median, and by about 0.3 e at most, in perchlorates, where our DFT code's match a calculation with all the electrons."}, "notes": ["A Bader charge is not an oxidation state: in a salt it's usually smaller, and in an alloy it also counts how the atoms share the space.", "Our own script averages the atoms' charges, and gives any maximum of the density on a bond between two like atoms of a non-metal or metalloid to those atoms.", "Electrons between the atoms, as in an electride, count as an atom's unless the density has a maximum there.", "The remaining notes are on the crystal's structure and ground state.", "r²SCAN leaves the 4f electron of trivalent Ce at the Fermi level, which can make an insulator a metal. A partly filled 4f shell has several states in r²SCAN, and a calculation can end in one that is up to 0.1 eV per atom above the lowest.", "r²SCAN can give a metal moments that are too large, or that the real one lacks, and can choose the wrong order."], "caution": "The crystal's structure or ground state is in some doubt; see the notes after the results.", "values": {"mean_charges_e": {"Ce": 1.99, "V": 0.96, "Zn": 0.35, "As": -1.34, "O": -1.31}, "mean_basin_volumes_Å3": {"Ce": 18.7, "V": 13.0, "Zn": 14.5, "As": 27.7, "O": 12.6}}, "structure": {"cell": {"a": 4.026, "c": 8.99}, "sites": [["Ce", "2g", 0, 0.5, 0.3657], ["V", "1a", 0, 0, 0], ["Zn", "1b", 0.5, 0.5, 0], ["As", "2g", 0, 0.5, 0.8251], ["O", "1c", 0.5, 0.5, 0.5], ["O", "1d", 0, 0, 0.5]], "relaxed_in": "r²SCAN", "starting_structure": "a calculated one from the Open Quantum Materials Database"}, "ground_state": {"method": "r²SCAN", "program": "our DFT code", "energy_above_hull_meV_per_atom": 39, "magnetic_order": "ferromagnetic", "kind_of_order_is_decided_in_this_method": false}, "notes_on_the_results": {"notes": ["The remaining notes are on the crystal's structure and ground state.", "The magnetic order is undecided, since the lowest states are too close to rank with confidence."]}, "run_times": {"this_property": ["Our DFT code, r²SCAN single point with Bader charges (8 atoms, 576 k-points, spin-polarised): 5.5 min on 4 vCPUs (Intel Xeon)."]}}